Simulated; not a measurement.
{"formula": "Ca5Au2Ge", "space_group": "I4/mcm", "property": "orbital make-up of the electronic states", "method": {"name": "r²SCAN, with Löwdin's projections of the states", "program": "our DFT code", "known_error": "In our tests on 61 crystals, our DFT code and VASP agreed within 0.05 eV on a centre and 1 point on a share nine times in ten, but another choice of orbitals often changes a share by 10 to 60% of itself, and typically moves a centre by 0.1 eV, or by 0.3 for an early metal's d and 0.7 for a metal's p."}, "notes": ["Our DFT code projects the states on free atoms' orbitals, made orthogonal by Löwdin's method, and our own script averages over energy, so counts and shares are approximate.", "A shell's centre is the mean energy of the middle 80% of its filled states, over all its element's atoms, and its marks are the means around their 10% and 90% points. Its count includes its share of the bonds, so a formally empty shell has one too.", "Energies are from the Fermi level, and states are counted down to −12 eV, or −17 for Ge 4s and Ge 4p. A shell may have gaps between its marks, so its centre is a mean and needn't be a level. Weight in a distant band can pull a mark far out, and the centre too.", "Densities of states are of both spins, and are converged to about 5%, except beside narrow peaks and in dips. Those at the Fermi level are averaged over about 0.1 eV, so beside a steep edge they take in its tail.", "The rest of the states lies in shells that aren't named, such as most elements' outer s, or in no orbital, as between the atoms. Most metals' empty p shells aren't projected on, so their neighbours' counts and shares take in part of that weight.", "The empty d shell of Ca is projected on for the shares, and not for the counts.", "The d shell of Ca is wide enough to take in part of the neighbours' states, so its weight at the Fermi level can be too high.", "These states are calculated without spin–orbit coupling, which would split Au 5d."], "values": {"filled_shells": {"Au 5d": {"electrons_per_atom": 9.8, "centre_eV": -4.92, "lower_mark_eV": -5.6, "upper_mark_eV": -4.2}, "Ge 4s": {"electrons_per_atom": 1.8, "centre_eV": -7.88, "lower_mark_eV": -8.1, "upper_mark_eV": -5.5}, "Ge 4p": {"electrons_per_atom": 4.3, "centre_eV": -1.6, "lower_mark_eV": -2.5, "upper_mark_eV": -0.4}}, "states_at_the_fermi_level_per_eV_per_atom": 0.37, "mean_states_per_eV_per_atom_in_ranges_from_the_fermi_level": {"−1.5 to 0 eV": 0.45, "−0.3 to 0 eV": 0.67, "0 to 0.3 eV": 0.36, "0 to 1.5 eV": 0.69}, "shares_at_the_fermi_level_percent": {"Ca 3d": 48, "Ge 4p": 15, "Au 5d": 2, "the rest": 35}, "states_at_the_fermi_level_per_eV_per_atom_of_its_element": {"Ca 3d": 0.28, "Au 5d": 0.029, "Ge 4s": 0.011, "Ge 4p": 0.43}}, "structure": {"cell": {"a": 7.778, "c": 14.677}, "sites": [["Ca", "4c", 0, 0, 0], ["Ca", "16l", 0.1761, 0.6761, 0.1448], ["Au", "8h", 0.3752, 0.8752, 0], ["Ge", "4a", 0, 0, 0.25]], "relaxed_in": "r²SCAN", "starting_structure": "a calculated one from the Alexandria database"}, "ground_state": {"method": "r²SCAN", "program": "our DFT code", "energy_above_hull_meV_per_atom": 41, "magnetic_order": "none"}, "notes_on_the_results": {"notes": ["Within 1.5 eV of the Fermi level the density of states, per eV and atom and averaged over about 0.1 eV, is highest (0.97) at +0.85 eV. It stays above half of that from +0.23 to +1.33 eV. Within 1.5 eV of the Fermi level it is lowest (0.23) at −0.70 eV."]}, "run_times": {"this_property": ["Our DFT code, r²SCAN single point with density of states, 2 runs (16 atoms, 5×5×5 k-mesh, 10×10×10 k-mesh for the density of states): 26 to 85 s each on 16 vCPUs.", "Of these, the runs added for the analysis of the shells (methods run: r²SCAN) used 6.9 vCPU-minutes.", "Of these, the runs added for the analysis of the Fermi level (methods run: r²SCAN) used 23 vCPU-minutes.", "A calculation may also rest on runs that weren't added for it."]}}